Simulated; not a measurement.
{"formula": "La3ZnO6", "space_group": "Cmc2_1", "property": "Bader charges", "method": {"name": "r²SCAN, with Bader's analysis of the density", "program": "our DFT code", "known_error": "In our tests on over 100 crystals, our DFT code's and VASP's mean charges of an element differed by 0.01 e in the median, and by about 0.3 e at most, in perchlorates, where our DFT code's match a calculation with all the electrons."}, "notes": ["Sites are numbered by element in the order of the structure's list, and are given only where an element's atoms differ by 0.05 e or more.", "A Bader charge is not an oxidation state: in a salt it's usually smaller, and in an alloy it also counts how the atoms share the space.", "Our own script averages the atoms' charges, and gives any maximum of the density on a bond between two like atoms of a non-metal or metalloid to those atoms.", "Electrons between the atoms, as in an electride, count as an atom's unless the density has a maximum there.", "The remaining notes are on the crystal's structure and ground state.", "Without a U, r²SCAN can turn an insulating oxide or halide with moments into a metal.", "r²SCAN can give a metal moments that are too large, or that the real one lacks, and can choose the wrong order."], "structure": {"cell": {"a": 9.515, "b": 11.753, "c": 5.7}, "sites": [["La", "4a", 0, 0.106, 0], ["La", "8b", 0.1978, 0.389, 0.0403], ["Zn", "4a", 0, 0.3054, 0.5737], ["O", "4a", 0, 0.2892, 0.2422], ["O", "4a", 0, 0.4629, 0.7069], ["O", "8b", 0.1551, 0.2393, 0.7533], ["O", "8b", 0.1574, 0.0118, 0.2729]], "relaxed_in": "r²SCAN", "starting_structure": "a calculated one from the Alexandria database"}, "values": {"mean_charges_e": {"La": 2.14, "Zn": 1.28, "O": -1.28}, "charges_of_unlike_sites_e": {"O1": -1.27, "O2": -1.1, "O3": -1.32, "O4": -1.35}, "mean_basin_volumes_Å3": {"La": 18.8, "Zn": 11.6, "O": 15.2}}, "ground_state": {"method": "r²SCAN", "program": "our DFT code", "energy_above_hull_meV_per_atom": 89, "magnetic_order": "ferromagnetic"}, "run_times": {"this_property": ["Our DFT code, r²SCAN single point with Bader charges (20 atoms, 360 k-points, spin-polarised): 1.8 min on 16 vCPUs (AMD EPYC)."]}}